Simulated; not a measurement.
{"formula": "Mg3Ir5Si2", "space_group": "P4/mbm", "property": "orbital make-up of the electronic states", "method": {"name": "r²SCAN, with Löwdin's projections of the states", "program": "our DFT code", "known_error": "In our tests on 61 crystals, our DFT code and VASP agreed within 0.05 eV on a centre and 1 point on a share nine times in ten, but another choice of orbitals often changes a share by 10 to 60% of itself, and typically moves a centre by 0.1 eV, or by 0.3 for an early metal's d and 0.7 for a metal's p."}, "notes": ["Our DFT code projects the states on free atoms' orbitals, made orthogonal by Löwdin's method, and our own script averages over energy, so counts and shares are approximate.", "A shell's centre is the mean energy of the middle 80% of its filled states, over all its element's atoms, and its marks are the means around their 10% and 90% points. Its count includes its share of the bonds, so a formally empty shell has one too.", "Energies are from the Fermi level, and states are counted down to −12 eV, or −17 for Si 3p. A shell may have gaps between its marks, so its centre is a mean and needn't be a level. Weight in a distant band can pull a mark far out, and the centre too.", "Densities of states are of both spins, and are converged to about 5%, except beside narrow peaks and in dips. Those at the Fermi level are averaged over about 0.1 eV, so beside a steep edge they take in its tail.", "The rest of the states lies in shells that aren't named, such as most elements' outer s, or in no orbital, as between the atoms. Most metals' empty p shells aren't projected on, so their neighbours' counts and shares take in part of that weight.", "These states are calculated without spin–orbit coupling, which would split Ir 5d."], "values": {"filled_shells": {"Ir 5d": {"electrons_per_atom": 8.4, "centre_eV": -2.93, "lower_mark_eV": -5.6, "upper_mark_eV": -1.0}, "Si 3p": {"electrons_per_atom": 2.9, "centre_eV": -5.3, "lower_mark_eV": -7.5, "upper_mark_eV": -1.7}}, "states_at_the_fermi_level_per_eV_per_atom": 0.29, "mean_states_per_eV_per_atom_in_ranges_from_the_fermi_level": {"−1.5 to 0 eV": 0.66, "−0.3 to 0 eV": 0.34, "0 to 0.3 eV": 0.23, "0 to 1.5 eV": 0.25}, "shares_at_the_fermi_level_percent": {"Ir 5d": 62, "Si 3p": 11, "the rest": 27}, "states_at_the_fermi_level_per_eV_per_atom_of_its_element": {"Ir 5d": 0.36, "Si 3p": 0.16}}, "structure": {"cell": {"a": 9.642, "c": 3.222}, "sites": [["Mg", "2a", 0, 0, 0], ["Mg", "4g", 0.1723, 0.6723, 0], ["Ir", "2c", 0, 0.5, 0.5], ["Ir", "8j", 0.071, 0.2069, 0.5], ["Si", "4g", 0.3702, 0.8702, 0]], "relaxed_in": "r²SCAN", "starting_structure": "a calculated one from the Alexandria database"}, "ground_state": {"method": "r²SCAN", "program": "our DFT code", "energy_above_hull_meV_per_atom": 75, "magnetic_order": "none"}, "notes_on_the_results": {"notes": ["Within 1.5 eV of the Fermi level the density of states, per eV and atom and averaged over about 0.1 eV, is highest (1.17) at the lower end of that range. Within 1.5 eV of the Fermi level it is lowest (0.21) at +0.60 eV."]}, "run_times": {"this_property": ["Our DFT code, r²SCAN single point with density of states (20 atoms, 176 k-points, 980-point k-mesh for the density of states): 55 s on 16 vCPUs (Intel Xeon)."]}}